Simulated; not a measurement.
{"series": "on several surfaces: B₂H₆ binds at X–H and loses H as H₂", "what_changes": "the surface", "about": "These values are gathered from the members' own records, and the series may have further members that aren't given here. A pair of members is compared in the methods that have both. The methods disagree on it if two put it in opposite orders, each by more than any stated margin, and it's otherwise too close to tell if one is within that margin. Signs are counted likewise. A percentage is null where the mean size is within the margin. Agreement between methods doesn't show that they're right.", "quantities": [{"quantity": "the barrier from the lowest earlier minimum on the surface to the saddle, in eV", "methods_and_checks": [{"for": ["Si(100)-(2×1), with one H on each dimer atom"], "about": "Plane-wave PAW DFT on slabs in the DFT code, with no zero-point terms. A learned potential proposed the structures, r²SCAN+rVV10 converged them, and any other method is a single point on those. This sort of step hasn't been checked against measurements. Where 17 of our saddles' energies from the gas were set against experiments, mostly for small molecules on silicon and metals, r²SCAN+rVV10 was off by 0.38 eV on average (70% of their mean size), and too low in 16. On the same structures the error was 0.30 eV (55%) in rev-vdW-DF2, 0.28 eV (51%) in RPBE. RPBE has no dispersion term, so can put a state that dispersion binds, as it does a large adsorbed molecule, far too high. The methods' agreement is therefore also counted without it. A value “on a cluster” is a hybrid's on the slab, corrected to the named method on a cluster that is cut from it, and so isn't independent of that hybrid's."}, {"for": ["hydroxylated α-Al₂O₃(0001), with 15.3 bridging OH per nm²"], "about": "Plane-wave PAW DFT on slabs in the DFT code, with no zero-point terms. A learned potential proposed the structures, r²SCAN+rVV10 converged them, and any other method is a single point on those. This sort of step missed our check against measurements. Against 4 measured apparent activation energies, of silanes with silica's OH and of water with Al–CH₃, with zero-point terms added, r²SCAN+rVV10 was off by 0.27 eV on average (31% of their mean size), and too low in 2. On the same structures the error was 0.26 eV (30%) in HSE06-D3(BJ), 0.28 eV (33%) in rev-vdW-DF2, 0.48 eV (56%) in RPBE. Of 5 differences over 0.3 eV between those cases, r²SCAN+rVV10 had the right sign in 3, and was off by 0.45 eV (55%) on average. One reference was measured in supercritical CO₂, and one is our slope through two measured rates. No barrier of a metal precursor, or on a nitride, was checked. As a rough test of energies, one molecule's ligand exchanges in r²SCAN+rVV10 released this share of a whole cycle's measured heat, which includes the film's condensation: 72% for Al₂O₃. RPBE has no dispersion term, so can put a state that dispersion binds, as it does a large adsorbed molecule, far too high. The methods' agreement is therefore also counted without it."}, {"for": ["α-cristobalite SiO₂(101) with 4.9 single silanols per nm²", "β-Si₃N₄(0001) with 6.0 NH₂ and 6.0 NH per nm²"], "about": "Plane-wave PAW DFT on slabs in the DFT code, with no zero-point terms. A learned potential proposed the structures, r²SCAN+rVV10 converged them, and any other method is a single point on those. This sort of step missed our check against measurements. Against 4 measured apparent activation energies, of silanes with silica's OH and of water with Al–CH₃, with zero-point terms added, r²SCAN+rVV10 was off by 0.27 eV on average (31% of their mean size), and too low in 2. On the same structures the error was 0.26 eV (30%) in HSE06-D3(BJ), 0.28 eV (33%) in rev-vdW-DF2, 0.48 eV (56%) in RPBE. Of 5 differences over 0.3 eV between those cases, r²SCAN+rVV10 had the right sign in 3, and was off by 0.45 eV (55%) on average. One reference was measured in supercritical CO₂, and one is our slope through two measured rates. No barrier of a metal precursor, or on a nitride, was checked. As a rough test of energies, one molecule's ligand exchanges in r²SCAN+rVV10 released this share of a whole cycle's measured heat, which includes the film's condensation: 72% for Al₂O₃. RPBE has no dispersion term, so can put a state that dispersion binds, as it does a large adsorbed molecule, far too high. The methods' agreement is therefore also counted without it. A value “on a cluster” is a hybrid's on the slab, corrected to the named method on a cluster that is cut from it, and so isn't independent of that hybrid's."}], "members": [{"member": "Si(100)-(2×1), with one H on each dimer atom", "note": "Its own record lists a doubt.", "r²SCAN+rVV10": 1.35, "CCSD(T) on a cluster": 1.6, "HSE06-D3(BJ)": 1.31, "rev-vdW-DF2": 1.32, "RPBE": 1.52, "ωB97M-V": 1.53}, {"member": "hydroxylated α-Al₂O₃(0001), with 15.3 bridging OH per nm²", "note": "Its value was withheld."}, {"member": "α-cristobalite SiO₂(101) with 4.9 single silanols per nm²", "note": "Its own record lists a doubt.", "r²SCAN+rVV10": 0.92, "CCSD(T) on a cluster": 1.08, "HSE06-D3(BJ)": 0.96, "rev-vdW-DF2": 0.89, "RPBE": 0.98, "ωB97M-V": 1.0}, {"member": "β-Si₃N₄(0001) with 6.0 NH₂ and 6.0 NH per nm²", "note": "Only a later part of the step has a saddle."}], "agreement": {"margin": 0.03, "all methods but CCSD(T) on a cluster and RPBE": {"on_each_member's_sign": {"agree": 2, "disagree": 0}, "on_each_pair's_order": {"agree": 1, "disagree": 0}}, "all methods": {"on_each_member's_sign": {"agree": 2, "disagree": 0}, "on_each_pair's_order": {"agree": 1, "disagree": 0}}, "HSE06-D3(BJ) against r²SCAN+rVV10": {"on_each_member's_sign": {"agree": 2, "disagree": 0}, "on_each_pair's_order": {"agree": 1, "disagree": 0}, "mean_difference": 0.0, "mean_absolute_difference_as_percent_of_the_mean_size": 3.5, "mean_absolute_difference_in_changes_between_members_as_percent_of_their_mean_size": 18.6}, "rev-vdW-DF2 against r²SCAN+rVV10": {"on_each_member's_sign": {"agree": 2, "disagree": 0}, "on_each_pair's_order": {"agree": 1, "disagree": 0}, "mean_difference": -0.03, "mean_absolute_difference_as_percent_of_the_mean_size": 2.6, "mean_absolute_difference_in_changes_between_members_as_percent_of_their_mean_size": 0.0}, "ωB97M-V against r²SCAN+rVV10": {"on_each_member's_sign": {"agree": 2, "disagree": 0}, "on_each_pair's_order": {"agree": 1, "disagree": 0}, "mean_difference": 0.13, "mean_absolute_difference_as_percent_of_the_mean_size": 11.5, "mean_absolute_difference_in_changes_between_members_as_percent_of_their_mean_size": 23.3}, "CCSD(T) on a cluster against r²SCAN+rVV10": {"on_each_member's_sign": {"agree": 2, "disagree": 0}, "on_each_pair's_order": {"agree": 1, "disagree": 0}, "mean_difference": 0.205, "mean_absolute_difference_as_percent_of_the_mean_size": 18.1, "mean_absolute_difference_in_changes_between_members_as_percent_of_their_mean_size": 20.9}, "RPBE against r²SCAN+rVV10": {"on_each_member's_sign": {"agree": 2, "disagree": 0}, "on_each_pair's_order": {"agree": 1, "disagree": 0}, "mean_difference": 0.115, "mean_absolute_difference_as_percent_of_the_mean_size": 10.1, "mean_absolute_difference_in_changes_between_members_as_percent_of_their_mean_size": 25.6}}}, {"quantity": "the largest rise on the whole way from the reactants to the products, any desorption included, in eV", "methods_and_checks": [{"for": ["Si(100)-(2×1), with one H on each dimer atom"], "about": "Plane-wave PAW DFT on slabs in the DFT code, with no zero-point terms. A learned potential proposed the structures, r²SCAN+rVV10 converged them, and any other method is a single point on those. This sort of step hasn't been checked against measurements. Where 17 of our saddles' energies from the gas were set against experiments, mostly for small molecules on silicon and metals, r²SCAN+rVV10 was off by 0.38 eV on average (70% of their mean size), and too low in 16. On the same structures the error was 0.30 eV (55%) in rev-vdW-DF2, 0.28 eV (51%) in RPBE. RPBE has no dispersion term, so can put a state that dispersion binds, as it does a large adsorbed molecule, far too high. The methods' agreement is therefore also counted without it. A value “on a cluster” is a hybrid's on the slab, corrected to the named method on a cluster that is cut from it, and so isn't independent of that hybrid's."}, {"for": ["hydroxylated α-Al₂O₃(0001), with 15.3 bridging OH per nm²"], "about": "Plane-wave PAW DFT on slabs in the DFT code, with no zero-point terms. A learned potential proposed the structures, r²SCAN+rVV10 converged them, and any other method is a single point on those. This sort of step missed our check against measurements. Against 4 measured apparent activation energies, of silanes with silica's OH and of water with Al–CH₃, with zero-point terms added, r²SCAN+rVV10 was off by 0.27 eV on average (31% of their mean size), and too low in 2. On the same structures the error was 0.26 eV (30%) in HSE06-D3(BJ), 0.28 eV (33%) in rev-vdW-DF2, 0.48 eV (56%) in RPBE. Of 5 differences over 0.3 eV between those cases, r²SCAN+rVV10 had the right sign in 3, and was off by 0.45 eV (55%) on average. One reference was measured in supercritical CO₂, and one is our slope through two measured rates. No barrier of a metal precursor, or on a nitride, was checked. As a rough test of energies, one molecule's ligand exchanges in r²SCAN+rVV10 released this share of a whole cycle's measured heat, which includes the film's condensation: 72% for Al₂O₃. RPBE has no dispersion term, so can put a state that dispersion binds, as it does a large adsorbed molecule, far too high. The methods' agreement is therefore also counted without it."}, {"for": ["α-cristobalite SiO₂(101) with 4.9 single silanols per nm²", "β-Si₃N₄(0001) with 6.0 NH₂ and 6.0 NH per nm²"], "about": "Plane-wave PAW DFT on slabs in the DFT code, with no zero-point terms. A learned potential proposed the structures, r²SCAN+rVV10 converged them, and any other method is a single point on those. This sort of step missed our check against measurements. Against 4 measured apparent activation energies, of silanes with silica's OH and of water with Al–CH₃, with zero-point terms added, r²SCAN+rVV10 was off by 0.27 eV on average (31% of their mean size), and too low in 2. On the same structures the error was 0.26 eV (30%) in HSE06-D3(BJ), 0.28 eV (33%) in rev-vdW-DF2, 0.48 eV (56%) in RPBE. Of 5 differences over 0.3 eV between those cases, r²SCAN+rVV10 had the right sign in 3, and was off by 0.45 eV (55%) on average. One reference was measured in supercritical CO₂, and one is our slope through two measured rates. No barrier of a metal precursor, or on a nitride, was checked. As a rough test of energies, one molecule's ligand exchanges in r²SCAN+rVV10 released this share of a whole cycle's measured heat, which includes the film's condensation: 72% for Al₂O₃. RPBE has no dispersion term, so can put a state that dispersion binds, as it does a large adsorbed molecule, far too high. The methods' agreement is therefore also counted without it. A value “on a cluster” is a hybrid's on the slab, corrected to the named method on a cluster that is cut from it, and so isn't independent of that hybrid's."}], "members": [{"member": "Si(100)-(2×1), with one H on each dimer atom", "note": "Its own record lists a doubt.", "r²SCAN+rVV10": 1.35, "CCSD(T) on a cluster": 1.6, "HSE06-D3(BJ)": 1.31, "rev-vdW-DF2": 1.32, "RPBE": 1.7, "ωB97M-V": 1.53}, {"member": "hydroxylated α-Al₂O₃(0001), with 15.3 bridging OH per nm²", "note": "Its value was withheld."}, {"member": "α-cristobalite SiO₂(101) with 4.9 single silanols per nm²", "note": "Its own record lists a doubt.", "r²SCAN+rVV10": 0.92, "CCSD(T) on a cluster": 1.08, "HSE06-D3(BJ)": 0.96, "rev-vdW-DF2": 0.89, "RPBE": 1.1, "ωB97M-V": 1.0}, {"member": "β-Si₃N₄(0001) with 6.0 NH₂ and 6.0 NH per nm²", "note": "Only a later part of the step has a saddle."}], "agreement": {"margin": 0.03, "all methods but CCSD(T) on a cluster and RPBE": {"on_each_member's_sign": {"agree": 2, "disagree": 0}, "on_each_pair's_order": {"agree": 1, "disagree": 0}}, "all methods": {"on_each_member's_sign": {"agree": 2, "disagree": 0}, "on_each_pair's_order": {"agree": 1, "disagree": 0}}, "HSE06-D3(BJ) against r²SCAN+rVV10": {"on_each_member's_sign": {"agree": 2, "disagree": 0}, "on_each_pair's_order": {"agree": 1, "disagree": 0}, "mean_difference": 0.0, "mean_absolute_difference_as_percent_of_the_mean_size": 3.5, "mean_absolute_difference_in_changes_between_members_as_percent_of_their_mean_size": 18.6}, "rev-vdW-DF2 against r²SCAN+rVV10": {"on_each_member's_sign": {"agree": 2, "disagree": 0}, "on_each_pair's_order": {"agree": 1, "disagree": 0}, "mean_difference": -0.03, "mean_absolute_difference_as_percent_of_the_mean_size": 2.6, "mean_absolute_difference_in_changes_between_members_as_percent_of_their_mean_size": 0.0}, "ωB97M-V against r²SCAN+rVV10": {"on_each_member's_sign": {"agree": 2, "disagree": 0}, "on_each_pair's_order": {"agree": 1, "disagree": 0}, "mean_difference": 0.13, "mean_absolute_difference_as_percent_of_the_mean_size": 11.5, "mean_absolute_difference_in_changes_between_members_as_percent_of_their_mean_size": 23.3}, "CCSD(T) on a cluster against r²SCAN+rVV10": {"on_each_member's_sign": {"agree": 2, "disagree": 0}, "on_each_pair's_order": {"agree": 1, "disagree": 0}, "mean_difference": 0.205, "mean_absolute_difference_as_percent_of_the_mean_size": 18.1, "mean_absolute_difference_in_changes_between_members_as_percent_of_their_mean_size": 20.9}, "RPBE against r²SCAN+rVV10": {"on_each_member's_sign": {"agree": 2, "disagree": 0}, "on_each_pair's_order": {"agree": 1, "disagree": 0}, "mean_difference": 0.265, "mean_absolute_difference_as_percent_of_the_mean_size": 23.3, "mean_absolute_difference_in_changes_between_members_as_percent_of_their_mean_size": 39.5}}}, {"quantity": "the saddle's energy from the gas, in eV", "methods_and_checks": [{"for": ["Si(100)-(2×1), with one H on each dimer atom"], "about": "Plane-wave PAW DFT on slabs in the DFT code, with no zero-point terms. A learned potential proposed the structures, r²SCAN+rVV10 converged them, and any other method is a single point on those. This sort of step hasn't been checked against measurements. Where 17 of our saddles' energies from the gas were set against experiments, mostly for small molecules on silicon and metals, r²SCAN+rVV10 was off by 0.38 eV on average (70% of their mean size), and too low in 16. On the same structures the error was 0.30 eV (55%) in rev-vdW-DF2, 0.28 eV (51%) in RPBE. RPBE has no dispersion term, so can put a state that dispersion binds, as it does a large adsorbed molecule, far too high. The methods' agreement is therefore also counted without it. A value “on a cluster” is a hybrid's on the slab, corrected to the named method on a cluster that is cut from it, and so isn't independent of that hybrid's."}, {"for": ["hydroxylated α-Al₂O₃(0001), with 15.3 bridging OH per nm²"], "about": "Plane-wave PAW DFT on slabs in the DFT code, with no zero-point terms. A learned potential proposed the structures, r²SCAN+rVV10 converged them, and any other method is a single point on those. This sort of step missed our check against measurements. Against 4 measured apparent activation energies, of silanes with silica's OH and of water with Al–CH₃, with zero-point terms added, r²SCAN+rVV10 was off by 0.27 eV on average (31% of their mean size), and too low in 2. On the same structures the error was 0.26 eV (30%) in HSE06-D3(BJ), 0.28 eV (33%) in rev-vdW-DF2, 0.48 eV (56%) in RPBE. Of 5 differences over 0.3 eV between those cases, r²SCAN+rVV10 had the right sign in 3, and was off by 0.45 eV (55%) on average. One reference was measured in supercritical CO₂, and one is our slope through two measured rates. No barrier of a metal precursor, or on a nitride, was checked. As a rough test of energies, one molecule's ligand exchanges in r²SCAN+rVV10 released this share of a whole cycle's measured heat, which includes the film's condensation: 72% for Al₂O₃. RPBE has no dispersion term, so can put a state that dispersion binds, as it does a large adsorbed molecule, far too high. The methods' agreement is therefore also counted without it."}, {"for": ["α-cristobalite SiO₂(101) with 4.9 single silanols per nm²", "β-Si₃N₄(0001) with 6.0 NH₂ and 6.0 NH per nm²"], "about": "Plane-wave PAW DFT on slabs in the DFT code, with no zero-point terms. A learned potential proposed the structures, r²SCAN+rVV10 converged them, and any other method is a single point on those. This sort of step missed our check against measurements. Against 4 measured apparent activation energies, of silanes with silica's OH and of water with Al–CH₃, with zero-point terms added, r²SCAN+rVV10 was off by 0.27 eV on average (31% of their mean size), and too low in 2. On the same structures the error was 0.26 eV (30%) in HSE06-D3(BJ), 0.28 eV (33%) in rev-vdW-DF2, 0.48 eV (56%) in RPBE. Of 5 differences over 0.3 eV between those cases, r²SCAN+rVV10 had the right sign in 3, and was off by 0.45 eV (55%) on average. One reference was measured in supercritical CO₂, and one is our slope through two measured rates. No barrier of a metal precursor, or on a nitride, was checked. As a rough test of energies, one molecule's ligand exchanges in r²SCAN+rVV10 released this share of a whole cycle's measured heat, which includes the film's condensation: 72% for Al₂O₃. RPBE has no dispersion term, so can put a state that dispersion binds, as it does a large adsorbed molecule, far too high. The methods' agreement is therefore also counted without it. A value “on a cluster” is a hybrid's on the slab, corrected to the named method on a cluster that is cut from it, and so isn't independent of that hybrid's."}], "members": [{"member": "Si(100)-(2×1), with one H on each dimer atom", "note": "Its own record lists a doubt.", "r²SCAN+rVV10": 1.16, "CCSD(T) on a cluster": 1.34, "HSE06-D3(BJ)": 1.05, "rev-vdW-DF2": 1.12, "RPBE": 1.7, "ωB97M-V": 1.27}, {"member": "hydroxylated α-Al₂O₃(0001), with 15.3 bridging OH per nm²", "note": "Its value was withheld."}, {"member": "α-cristobalite SiO₂(101) with 4.9 single silanols per nm²", "note": "Its own record lists a doubt.", "r²SCAN+rVV10": 0.63, "CCSD(T) on a cluster": 0.77, "HSE06-D3(BJ)": 0.64, "rev-vdW-DF2": 0.63, "RPBE": 1.1, "ωB97M-V": 0.69}, {"member": "β-Si₃N₄(0001) with 6.0 NH₂ and 6.0 NH per nm²", "note": "Only a later part of the step has a saddle."}], "agreement": {"margin": 0.03, "all methods but CCSD(T) on a cluster and RPBE": {"on_each_member's_sign": {"agree": 2, "disagree": 0}, "on_each_pair's_order": {"agree": 1, "disagree": 0}}, "all methods": {"on_each_member's_sign": {"agree": 2, "disagree": 0}, "on_each_pair's_order": {"agree": 1, "disagree": 0}}, "HSE06-D3(BJ) against r²SCAN+rVV10": {"on_each_member's_sign": {"agree": 2, "disagree": 0}, "on_each_pair's_order": {"agree": 1, "disagree": 0}, "mean_difference": -0.05, "mean_absolute_difference_as_percent_of_the_mean_size": 6.7, "mean_absolute_difference_in_changes_between_members_as_percent_of_their_mean_size": 22.6}, "rev-vdW-DF2 against r²SCAN+rVV10": {"on_each_member's_sign": {"agree": 2, "disagree": 0}, "on_each_pair's_order": {"agree": 1, "disagree": 0}, "mean_difference": -0.02, "mean_absolute_difference_as_percent_of_the_mean_size": 2.2, "mean_absolute_difference_in_changes_between_members_as_percent_of_their_mean_size": 7.5}, "ωB97M-V against r²SCAN+rVV10": {"on_each_member's_sign": {"agree": 2, "disagree": 0}, "on_each_pair's_order": {"agree": 1, "disagree": 0}, "mean_difference": 0.085, "mean_absolute_difference_as_percent_of_the_mean_size": 9.5, "mean_absolute_difference_in_changes_between_members_as_percent_of_their_mean_size": 9.4}, "CCSD(T) on a cluster against r²SCAN+rVV10": {"on_each_member's_sign": {"agree": 2, "disagree": 0}, "on_each_pair's_order": {"agree": 1, "disagree": 0}, "mean_difference": 0.16, "mean_absolute_difference_as_percent_of_the_mean_size": 17.9, "mean_absolute_difference_in_changes_between_members_as_percent_of_their_mean_size": 7.5}, "RPBE against r²SCAN+rVV10": {"on_each_member's_sign": {"agree": 2, "disagree": 0}, "on_each_pair's_order": {"agree": 1, "disagree": 0}, "mean_difference": 0.505, "mean_absolute_difference_as_percent_of_the_mean_size": 56.4, "mean_absolute_difference_in_changes_between_members_as_percent_of_their_mean_size": 13.2}}}, {"quantity": "the adsorption energy, in eV", "methods_and_checks": [{"for": ["Si(100)-(2×1), with one H on each dimer atom"], "about": "Plane-wave PAW DFT on slabs in the DFT code, with no zero-point terms. A learned potential proposed the structures, r²SCAN+rVV10 converged them, and any other method is a single point on those. This sort of step hasn't been checked against measurements. Where 17 of our saddles' energies from the gas were set against experiments, mostly for small molecules on silicon and metals, r²SCAN+rVV10 was off by 0.38 eV on average (70% of their mean size), and too low in 16. On the same structures the error was 0.30 eV (55%) in rev-vdW-DF2, 0.28 eV (51%) in RPBE. RPBE has no dispersion term, so can put a state that dispersion binds, as it does a large adsorbed molecule, far too high. The methods' agreement is therefore also counted without it. A value “on a cluster” is a hybrid's on the slab, corrected to the named method on a cluster that is cut from it, and so isn't independent of that hybrid's."}, {"for": ["hydroxylated α-Al₂O₃(0001), with 15.3 bridging OH per nm²"], "about": "Plane-wave PAW DFT on slabs in the DFT code, with no zero-point terms. A learned potential proposed the structures, r²SCAN+rVV10 converged them, and any other method is a single point on those. This sort of step missed our check against measurements. Against 4 measured apparent activation energies, of silanes with silica's OH and of water with Al–CH₃, with zero-point terms added, r²SCAN+rVV10 was off by 0.27 eV on average (31% of their mean size), and too low in 2. On the same structures the error was 0.26 eV (30%) in HSE06-D3(BJ), 0.28 eV (33%) in rev-vdW-DF2, 0.48 eV (56%) in RPBE. Of 5 differences over 0.3 eV between those cases, r²SCAN+rVV10 had the right sign in 3, and was off by 0.45 eV (55%) on average. One reference was measured in supercritical CO₂, and one is our slope through two measured rates. No barrier of a metal precursor, or on a nitride, was checked. As a rough test of energies, one molecule's ligand exchanges in r²SCAN+rVV10 released this share of a whole cycle's measured heat, which includes the film's condensation: 72% for Al₂O₃. RPBE has no dispersion term, so can put a state that dispersion binds, as it does a large adsorbed molecule, far too high. The methods' agreement is therefore also counted without it."}, {"for": ["α-cristobalite SiO₂(101) with 4.9 single silanols per nm²", "β-Si₃N₄(0001) with 6.0 NH₂ and 6.0 NH per nm²"], "about": "Plane-wave PAW DFT on slabs in the DFT code, with no zero-point terms. A learned potential proposed the structures, r²SCAN+rVV10 converged them, and any other method is a single point on those. This sort of step missed our check against measurements. Against 4 measured apparent activation energies, of silanes with silica's OH and of water with Al–CH₃, with zero-point terms added, r²SCAN+rVV10 was off by 0.27 eV on average (31% of their mean size), and too low in 2. On the same structures the error was 0.26 eV (30%) in HSE06-D3(BJ), 0.28 eV (33%) in rev-vdW-DF2, 0.48 eV (56%) in RPBE. Of 5 differences over 0.3 eV between those cases, r²SCAN+rVV10 had the right sign in 3, and was off by 0.45 eV (55%) on average. One reference was measured in supercritical CO₂, and one is our slope through two measured rates. No barrier of a metal precursor, or on a nitride, was checked. As a rough test of energies, one molecule's ligand exchanges in r²SCAN+rVV10 released this share of a whole cycle's measured heat, which includes the film's condensation: 72% for Al₂O₃. RPBE has no dispersion term, so can put a state that dispersion binds, as it does a large adsorbed molecule, far too high. The methods' agreement is therefore also counted without it. A value “on a cluster” is a hybrid's on the slab, corrected to the named method on a cluster that is cut from it, and so isn't independent of that hybrid's."}], "members": [{"member": "Si(100)-(2×1), with one H on each dimer atom", "note": "Its own record lists a doubt.", "r²SCAN+rVV10": -0.18, "CCSD(T) on a cluster": -0.26, "HSE06-D3(BJ)": -0.26, "rev-vdW-DF2": -0.2, "RPBE": 0.18, "ωB97M-V": -0.26}, {"member": "hydroxylated α-Al₂O₃(0001), with 15.3 bridging OH per nm²", "note": "Its own record lists a doubt. Its barrier is out of a deeper well, in which a bond has already changed.", "r²SCAN+rVV10": -0.41, "HSE06-D3(BJ)": -0.44, "rev-vdW-DF2": -0.38, "RPBE": 0.11, "ωB97M-V": -0.42}, {"member": "α-cristobalite SiO₂(101) with 4.9 single silanols per nm²", "note": "Its own record lists a doubt.", "r²SCAN+rVV10": -0.28, "CCSD(T) on a cluster": -0.3, "HSE06-D3(BJ)": -0.32, "rev-vdW-DF2": -0.26, "RPBE": 0.12, "ωB97M-V": -0.3}, {"member": "β-Si₃N₄(0001) with 6.0 NH₂ and 6.0 NH per nm²", "note": "Its own record lists a doubt. Its path starts with one bond already parted, for which no saddle was located. Its barrier is out of a deeper well, in which a bond has already changed.", "r²SCAN+rVV10": -0.33, "CCSD(T) on a cluster": -0.35, "HSE06-D3(BJ)": -0.35, "rev-vdW-DF2": -0.3, "RPBE": 0.11, "ωB97M-V": -0.35}], "agreement": {"margin": 0.03, "all methods but CCSD(T) on a cluster and RPBE": {"on_each_member's_sign": {"agree": 4, "disagree": 0}, "on_each_pair's_order": {"agree": 5, "disagree": 0, "too_close_to_tell": 1}}, "all methods": {"on_each_member's_sign": {"agree": 0, "disagree": 4}, "on_each_pair's_order": {"agree": 3, "disagree": 0, "too_close_to_tell": 3}}, "HSE06-D3(BJ) against r²SCAN+rVV10": {"on_each_member's_sign": {"agree": 4, "disagree": 0}, "on_each_pair's_order": {"agree": 5, "disagree": 0, "too_close_to_tell": 1}, "mean_difference": -0.0425, "mean_absolute_difference_as_percent_of_the_mean_size": 14.2, "mean_absolute_difference_in_changes_between_members_as_percent_of_their_mean_size": 25.7}, "rev-vdW-DF2 against r²SCAN+rVV10": {"on_each_member's_sign": {"agree": 4, "disagree": 0}, "on_each_pair's_order": {"agree": 6, "disagree": 0}, "mean_difference": 0.015, "mean_absolute_difference_as_percent_of_the_mean_size": 8.3, "mean_absolute_difference_in_changes_between_members_as_percent_of_their_mean_size": 21.6}, "ωB97M-V against r²SCAN+rVV10": {"on_each_member's_sign": {"agree": 4, "disagree": 0}, "on_each_pair's_order": {"agree": 6, "disagree": 0}, "mean_difference": -0.0325, "mean_absolute_difference_as_percent_of_the_mean_size": 10.8, "mean_absolute_difference_in_changes_between_members_as_percent_of_their_mean_size": 28.4}, "RPBE against r²SCAN+rVV10": {"on_each_member's_sign": {"agree": 0, "disagree": 4}, "on_each_pair's_order": {"agree": 3, "disagree": 0, "too_close_to_tell": 3}, "mean_difference": 0.43, "mean_absolute_difference_as_percent_of_the_mean_size": 143.3, "mean_absolute_difference_in_changes_between_members_as_percent_of_their_mean_size": 70.3}, "CCSD(T) on a cluster against r²SCAN+rVV10": {"on_each_member's_sign": {"agree": 3, "disagree": 0}, "on_each_pair's_order": {"agree": 3, "disagree": 0}, "mean_difference": -0.04, "mean_absolute_difference_as_percent_of_the_mean_size": 15.2, "mean_absolute_difference_in_changes_between_members_as_percent_of_their_mean_size": 40.0}}}, {"quantity": "the reaction energy, in eV", "methods_and_checks": [{"for": ["Si(100)-(2×1), with one H on each dimer atom"], "about": "Plane-wave PAW DFT on slabs in the DFT code, with no zero-point terms. A learned potential proposed the structures, r²SCAN+rVV10 converged them, and any other method is a single point on those. This sort of step hasn't been checked against measurements. Where 17 of our saddles' energies from the gas were set against experiments, mostly for small molecules on silicon and metals, r²SCAN+rVV10 was off by 0.38 eV on average (70% of their mean size), and too low in 16. On the same structures the error was 0.30 eV (55%) in rev-vdW-DF2, 0.28 eV (51%) in RPBE. RPBE has no dispersion term, so can put a state that dispersion binds, as it does a large adsorbed molecule, far too high. The methods' agreement is therefore also counted without it. A value “on a cluster” is a hybrid's on the slab, corrected to the named method on a cluster that is cut from it, and so isn't independent of that hybrid's."}, {"for": ["hydroxylated α-Al₂O₃(0001), with 15.3 bridging OH per nm²"], "about": "Plane-wave PAW DFT on slabs in the DFT code, with no zero-point terms. A learned potential proposed the structures, r²SCAN+rVV10 converged them, and any other method is a single point on those. This sort of step missed our check against measurements. Against 4 measured apparent activation energies, of silanes with silica's OH and of water with Al–CH₃, with zero-point terms added, r²SCAN+rVV10 was off by 0.27 eV on average (31% of their mean size), and too low in 2. On the same structures the error was 0.26 eV (30%) in HSE06-D3(BJ), 0.28 eV (33%) in rev-vdW-DF2, 0.48 eV (56%) in RPBE. Of 5 differences over 0.3 eV between those cases, r²SCAN+rVV10 had the right sign in 3, and was off by 0.45 eV (55%) on average. One reference was measured in supercritical CO₂, and one is our slope through two measured rates. No barrier of a metal precursor, or on a nitride, was checked. As a rough test of energies, one molecule's ligand exchanges in r²SCAN+rVV10 released this share of a whole cycle's measured heat, which includes the film's condensation: 72% for Al₂O₃. RPBE has no dispersion term, so can put a state that dispersion binds, as it does a large adsorbed molecule, far too high. The methods' agreement is therefore also counted without it."}, {"for": ["α-cristobalite SiO₂(101) with 4.9 single silanols per nm²", "β-Si₃N₄(0001) with 6.0 NH₂ and 6.0 NH per nm²"], "about": "Plane-wave PAW DFT on slabs in the DFT code, with no zero-point terms. A learned potential proposed the structures, r²SCAN+rVV10 converged them, and any other method is a single point on those. This sort of step missed our check against measurements. Against 4 measured apparent activation energies, of silanes with silica's OH and of water with Al–CH₃, with zero-point terms added, r²SCAN+rVV10 was off by 0.27 eV on average (31% of their mean size), and too low in 2. On the same structures the error was 0.26 eV (30%) in HSE06-D3(BJ), 0.28 eV (33%) in rev-vdW-DF2, 0.48 eV (56%) in RPBE. Of 5 differences over 0.3 eV between those cases, r²SCAN+rVV10 had the right sign in 3, and was off by 0.45 eV (55%) on average. One reference was measured in supercritical CO₂, and one is our slope through two measured rates. No barrier of a metal precursor, or on a nitride, was checked. As a rough test of energies, one molecule's ligand exchanges in r²SCAN+rVV10 released this share of a whole cycle's measured heat, which includes the film's condensation: 72% for Al₂O₃. RPBE has no dispersion term, so can put a state that dispersion binds, as it does a large adsorbed molecule, far too high. The methods' agreement is therefore also counted without it. A value “on a cluster” is a hybrid's on the slab, corrected to the named method on a cluster that is cut from it, and so isn't independent of that hybrid's."}], "members": [{"member": "Si(100)-(2×1), with one H on each dimer atom", "note": "Its own record lists a doubt.", "r²SCAN+rVV10": 0.01, "CCSD(T) on a cluster": -0.01, "HSE06-D3(BJ)": -0.06, "rev-vdW-DF2": -0.05, "RPBE": 0.34, "ωB97M-V": 0.03}, {"member": "hydroxylated α-Al₂O₃(0001), with 15.3 bridging OH per nm²", "note": "Its own record lists a doubt. Its barrier is out of a deeper well, in which a bond has already changed.", "r²SCAN+rVV10": -0.95, "HSE06-D3(BJ)": -0.9, "rev-vdW-DF2": -0.95, "RPBE": -0.33, "ωB97M-V": -0.9}, {"member": "α-cristobalite SiO₂(101) with 4.9 single silanols per nm²", "note": "Its own record lists a doubt.", "r²SCAN+rVV10": -0.86, "HSE06-D3(BJ)": -0.81, "rev-vdW-DF2": -0.87, "RPBE": -0.53, "ωB97M-V": -0.8}, {"member": "β-Si₃N₄(0001) with 6.0 NH₂ and 6.0 NH per nm²", "note": "Its own record lists a doubt. Its barrier is out of a deeper well, in which a bond has already changed.", "r²SCAN+rVV10": -1.26, "HSE06-D3(BJ)": -1.31, "rev-vdW-DF2": -1.29, "RPBE": -0.62, "ωB97M-V": -1.29}], "agreement": {"margin": 0.03, "all methods but CCSD(T) on a cluster and RPBE": {"on_each_member's_sign": {"agree": 3, "disagree": 0, "too_close_to_tell": 1}, "on_each_pair's_order": {"agree": 6, "disagree": 0}}, "all methods": {"on_each_member's_sign": {"agree": 3, "disagree": 1}, "on_each_pair's_order": {"agree": 5, "disagree": 1}}, "HSE06-D3(BJ) against r²SCAN+rVV10": {"on_each_member's_sign": {"agree": 3, "disagree": 0, "too_close_to_tell": 1}, "on_each_pair's_order": {"agree": 6, "disagree": 0}, "mean_difference": -0.005, "mean_absolute_difference_as_percent_of_the_mean_size": 7.1, "mean_absolute_difference_in_changes_between_members_as_percent_of_their_mean_size": 11.8}, "rev-vdW-DF2 against r²SCAN+rVV10": {"on_each_member's_sign": {"agree": 3, "disagree": 0, "too_close_to_tell": 1}, "on_each_pair's_order": {"agree": 6, "disagree": 0}, "mean_difference": -0.025, "mean_absolute_difference_as_percent_of_the_mean_size": 3.2, "mean_absolute_difference_in_changes_between_members_as_percent_of_their_mean_size": 5.1}, "ωB97M-V against r²SCAN+rVV10": {"on_each_member's_sign": {"agree": 3, "disagree": 0, "too_close_to_tell": 1}, "on_each_pair's_order": {"agree": 6, "disagree": 0}, "mean_difference": 0.025, "mean_absolute_difference_as_percent_of_the_mean_size": 5.2, "mean_absolute_difference_in_changes_between_members_as_percent_of_their_mean_size": 7.7}, "RPBE against r²SCAN+rVV10": {"on_each_member's_sign": {"agree": 3, "disagree": 0, "too_close_to_tell": 1}, "on_each_pair's_order": {"agree": 5, "disagree": 1}, "mean_difference": 0.48, "mean_absolute_difference_as_percent_of_the_mean_size": 62.3, "mean_absolute_difference_in_changes_between_members_as_percent_of_their_mean_size": 31.3}}}]}